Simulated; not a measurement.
{"formula": "GdCuO3", "space_group": "R-3c", "property": "band gap", "method": {"name": "HSE06, without phonons or spin–orbit coupling", "program": "dft", "known_error": "In our tests on 44 magnetic insulators of 3d metals, HSE06 missed the measured gap, mostly an edge of absorption, by 0.7 eV on average, and was usually too wide."}, "notes": ["HSE06 with spin–orbit coupling isn't set up here for magnets.", "Coordinates of k are in the reciprocal axes of the conventional cell.", "The remaining notes are on the crystal's structure and ground state.", "r²SCAN can choose the wrong magnetic order, or give one to a crystal that really has none."], "caution": "The crystal's structure or ground state is in some doubt; see the notes after the results.", "values": {"band_gap_eV": 2.05, "gap_type": "indirect", "valence_top_at": "zone-boundary point k = (0.5, 0, 0.5)", "conduction_bottom_at": "zone-boundary point k = (0, 0.5, 1)", "least_direct_gap_eV": 2.36, "least_direct_gap_at": "zone-boundary point k = (0.5, 0, 0.5)", "band_gap_with_spin_orbit_eV": null}, "structure": {"cell": {"a": 5.441, "c": 12.681}, "sites": [["Gd", "6a", 0, 0, 0.25], ["Cu", "6b", 0, 0, 0], ["O", "18e", 0.4194, 0, 0.25]], "relaxed_in": "r²SCAN", "starting_structure": "a calculated one from the Alexandria database"}, "ground_state": {"method": "r²SCAN", "program": "dft", "energy_above_hull_meV_per_atom": 44, "band_gap_eV": 0.68, "magnetic_order": "antiferromagnetic"}, "notes_on_the_results": {"notes": ["The remaining notes are on the crystal's structure and ground state.", "Another structure of this formula, one built by analogy in space group Pnma, lies 16 meV per atom below the crystal."]}, "run_times": {"this_property": ["HSE06 single point with band energies (10 atoms, 4×4×4 k-mesh, bands at 1 k-point, spin-polarised): 84 s on 16 vCPUs (Intel Xeon)."]}}